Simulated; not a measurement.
{"formula": "Zr2N", "space_group": "I4_1/amd", "property": "optical response and colour of a metal", "method": {"name": "r²SCAN", "program": "dft", "known_error": "In our tests on 21 metals, its reflectance near 633 nm missed the measured one by 4 percentage points in the median, but by 19 to 28 in copper, TiN and AuAl₂, and in an earlier test by 38 in VN."}, "notes": ["The spectrum is that of independent particles, without local fields or spin–orbit coupling. The free electrons' damping isn't calculated, but taken as 0.1 eV. The transitions between bands are smeared by 0.1 eV, and their lifetimes, which would smooth peaks and dips, are left out.", "A reflectance is a flat surface's at normal incidence, and the colour is that of its mirror reflection in daylight. They and ε are means over polarisations. The film is free-standing and has that mean ε, and the sunlight is AM1.5G. The sphere is far smaller than the wavelength, and a value for a range is a mean over photon energy.", "The lowest plasmon is taken as the first energy at which ε₁ rises through zero with an ε₂ under 2, or under 5 if that zero is sharp. The strongest peak of energy loss can lie far higher. Over 8 eV ε₁ often grazes zero, so the plasmon can be many eV wide, and another zero could have counted. Its energy hasn't been tested against measurement."], "structure": {"origin_choice": 2, "cell": {"a": 4.522, "c": 9.634}, "sites": [["Zr", "8e", 0, 0.25, 0.1075], ["N", "4a", 0, 0.75, 0.125]], "relaxed_in": "r²SCAN", "starting_structure": "a calculated one from the Alexandria database"}, "values": {"unscreened_plasma_energy_of_free_electrons_eV": 3.26, "polarisation_of_plasmon_and_onset": "none, as they are those of the mean ε", "lowest_plasmon_eV": 16.99, "interband_onset_eV": null, "reflectance_percent": {"450 nm": 49, "550 nm": 51, "633 nm": 54, "650 nm": 55}, "permittivity_at_633_nm": {"ε1": -1.7, "ε2": 18}, "interband_ε2": {"0.5 eV": 33, "0.75 eV": 36, "1 eV": 34, "1.25 eV": 30, "1.5 eV": 28, "2 eV": 18, "3 eV": 13, "5 eV": 5.4}, "plasmonic_quality_−ε1/ε2_at_633_nm": 0.09, "colour_CIELAB": {"L*": 77, "a*": 0, "b*": 2, "C*": 2}, "sunlight_absorbed_by_an_opaque_piece_percent": 44, "daylight_through_a_10_nm_film_percent": 26, "width_of_hyperbolic_range_eV": 0.0, "absorption_of_a_small_sphere_in_water_um2_per_um3": {"400 to 700 nm": 17, "700 to 1350 nm": 4.9}, "mean_interband_ε2_from_800_to_2500_nm": 33}, "ground_state": {"method": "r²SCAN", "program": "dft", "energy_above_hull_meV_per_atom": 5, "magnetic_order": "none"}, "notes_on_the_results": {"notes": ["The free electrons' plasma energy is 3.26 eV (3.2 across c and 3.3 along c). The mean ε₁ first rises through zero at 0.57 eV, but with an ε₂ of 38 that is too damped to count as a plasmon. The lowest zero that is sharp, or has little loss, is the plasmon at 16.99 eV.", "Up to 8 eV, the mean ε₂ of the transitions between bands has a local peak of 9.3 at 5.9 eV. It is already over 1 at 0.3 eV, the lowest energy that is looked at, so no onset is given. A clear window, in which it stays under 1 just above the plasmon, is looked for only where the plasmon lies under 5 eV.", "At 633 nm, depending on the polarisation, it reflects 53% across c and 56% along c, a contrast of 3 points.", "Between 0.5 and 5 eV, a small sphere of it in water absorbs with its most prominent peak at 4.32 eV, where its cross-section for each volume is 59 μm² per μm³ and ε is −0.61 + 6.2i for the polarisation that absorbs most. The sphere's plasmon needs ε₁ near −3.5 and a small ε₂.", "From 4.12 eV to 4.41 eV, ε₁ is negative for one polarisation and positive for another, and that is the widest of several such stretches. But to count as hyperbolic it has to be larger in size than ε₂ in both, and no such range is 0.05 eV wide. Within that stretch it comes nearest at 4.32 eV, where ε is −0.61 + 6.2i across c and 0.54 + 5.1i along c.", "The remaining notes are on the crystal's structure and ground state.", "The crystal lies 5 meV per atom above another structure of this formula, one from the Materials Project in space group P4_2/mnm."]}, "run_times": {"this_property": ["r²SCAN single point with independent-particle optics (6 atoms, 600 k-points, 50 empty bands): 4.8 min on 4 vCPUs (AMD EPYC)."]}}